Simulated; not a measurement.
{"formula": "WRh3", "space_group": "P6_3/mmc", "property": "pair of antisites", "of": {"defect": "Rh and W on each other's sites", "charge": 0}, "method": {"name": "r²SCAN supercell, relaxed in a fixed cell", "program": "dft", "known_error": "It wasn't checked against measurement; in seven tests a larger cell changed it by up to 0.34 eV, and may change it by more where the two atoms aren't neighbours or leave their sites."}, "notes": ["Two nearby atoms of unlike elements, from among Rh and W, were exchanged in a supercell of 48 atoms that repeats every 9.5 Å, and all atoms were relaxed in the fixed cell.", "The values leave out spin–orbit coupling."], "caution": "The crystal's structure or ground state is in some doubt; see the notes after the results.", "values": {"energy_to_exchange_two_nearby_atoms_eV": 1.32}, "structure": {"cell": {"a": 5.467, "c": 4.34}, "sites": [["W", "2c", "1/3", "2/3", 0.25], ["Rh", "6h", 0.833, 0.666, 0.25]], "relaxed_in": "r²SCAN", "starting_structure": "a measured one from the Crystallography Open Database"}, "ground_state": {"method": "r²SCAN", "program": "dft", "energy_above_hull_meV_per_atom": 0, "magnetic_order": "none"}, "notes_on_the_results": {"notes": ["The cheapest pair is Rh–W (2.68 Å), whose exchange takes 1.32 eV.", "The mean distance to the atoms that were nearest to each site goes from 2.71 to 2.71 Å with W on Rh's site and from 2.71 to 2.72 Å with Rh on W's site.", "A learned potential (PET-OMat) gave DFT its first guesses, and found no other low minimum by pushing the atoms around this pair, leaving aside any in which it goes back. Also relaxed: Rh–W (2.73 Å), 0.37 eV higher.", "The remaining notes are on the crystal's structure and ground state.", "Learned potentials relaxed some other structures of this formula and put them higher, and DFT didn't calculate them, so one may still be lower."]}, "run_times": {"this_property": ["The learned potential PET-OMat, relaxations of a supercell with an antisite pair (48 atoms, 2 defect positions): 14 s on 16 vCPUs (AMD EPYC).", "r²SCAN relaxation in a fixed cell, 3 runs (48 atoms, 25 k-points, 4 steps): 3.6 to 6.9 min each on 16 vCPUs (AMD EPYC), summing to 14 min.", "r²SCAN single point, 5 runs (48 atoms): from 3.6 min (25 k-points, spin-polarised) to 15 min (6×6×6 k-mesh) on 16 vCPUs, summing to 33 min.", "r²SCAN single point, 2 runs (8 atoms): 3 s (150 k-points) and 17 s (1,296 k-points) on 4 vCPUs (AMD EPYC).", "Together these used 13 vCPU-hours.", "Its runs, timed or not, include those on the perfect crystal."]}}